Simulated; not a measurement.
{"formula": "Ag2SnTe2Se", "space_group": "Cmc2_1", "property": "lattice thermal conductivity", "of": {"temperature_K": 300}, "method": {"name": "the phonons' Boltzmann equation with three-phonon, four-phonon and isotope scattering, and wave-like tunnelling between branches, on forces from r²SCAN+rVV10", "program": "The DFT code, phono3py 4.13 and FourPhonon 1.3, with our own scripts for the force constants", "known_error": "In our tests near 300 K, some in PBEsol, crystals that were too anharmonic for this method or had imaginary modes came out at 0.3 to 4 times the measured value."}, "notes": ["Te and Se are ordered here on sites with like surroundings, over which a real sample may mix them at random. The conductivity is the ordered model's. Scattering by disorder is left out, so the disordered alloy's may be several times lower, above all where it mixes unlike masses.", "Wavevectors q are in the reciprocal axes of the conventional cell.", "The values leave out spin–orbit coupling.", "The remaining notes are on the crystal's structure and ground state.", "The ground state's two gaps alone don't show whether spin–orbit coupling has inverted the bands.", "r²SCAN+rVV10 puts Cu's and Ag's filled d levels too high, so such a compound's gap is typically 0.6 to 1.1 eV too narrow, and can close."], "caution": "Some of these results are doubtful; see the notes after them.", "structure": {"cell": {"a": 13.449, "b": 7.629, "c": 7.246}, "sites": [["Ag", "8b", 0.1559, 0.1683, 0], ["Sn", "4a", 0, 0.3402, 0.494], ["Te", "8b", 0.1681, 0.1746, 0.379], ["Se", "4a", 0, 0.3385, 0.8631]], "relaxed_in": "r²SCAN+rVV10", "starting_structure": "a calculated one from the Alexandria database"}, "values": {"conductivity_W_per_m_K": null}, "ground_state": {"method": "r²SCAN+rVV10", "program": "dft", "energy_above_hull_meV_per_atom": 58, "magnetic_order": "none"}, "notes_on_the_results": {"notes": ["The conductivity isn't settled, since at 300 K the calculated widths of its phonons are on average 8.1% of their frequencies, and we trust this perturbation theory only up to 8%. Without four-phonon scattering, whose calculated rates are unsure once they are so high, the mean width would be 5.4%. The fitted force constants give no imaginary phonon.", "The solution itself came to 0.48 W/(m K), as a mean over directions. That and the figures below may be far off, and count as no values. In our tests, crystals that were too anharmonic mostly came out at 0.4 to 0.9 times their measured conductivities, but CuI at 4 times. The force constants were fitted to the forces in 118 randomly displaced supercells, without the long-range forces of Born charges, for which the crystal's gap in r²SCAN+rVV10 is too narrow.", "By direction, the solution came to 0.46 W/(m K) along a, 0.46 along b and 0.52 along c.", "The heat capacity is 1.30 MJ/(m³ K). In displacements as large as classical thermal motion's, the cubic forces are 26% of the harmonic ones. The strongest bonds set that figure, which says little of a loosely held atom. Over all the modes, most of which carry little heat, the phonons' widths are on average 8.1% of their frequencies, and would be 5.4% without four-phonon scattering. Four-phonon collisions make 32% of the scattering of those that carry the heat.", "Half of the heat is carried by phonons below 18 cm⁻¹, and nine tenths below 76, in a spectrum that reaches 208 and whose widest gap runs from 155 to 177. Half is carried by free paths of over 12 nm, in modes that hold 0.68% of the heat capacity. Half is carried by phonons that are faster than 1.3 km/s, and half by those that live longer than 7.4 ps. These medians follow whichever modes still carry the heat, so more scattering can raise them.", "By frequency, in steps of 10 cm⁻¹ from zero, the shares of the heat are 22, 30, 10, 7, 3, 5, 7, 6 and 5%, with 3% above 90. By branch, counted from the lowest at each wavevector, the first 6 carry 23, 26, 6, 3, 2 and 3%, and the other 30 together 37%.", "These are the 8 modes with the largest shares of the heat on this mesh of 810 wavevectors, each with its number of equivalent wavevectors, its frequency, speed and lifetime, and their joint share: branch 1 at q = (1/5, 0, 0), ×2, 7 cm⁻¹, 1.4 km/s, 150 ps, 3.8%; branch 2 at q = (0, 0, 1/9), ×2, 7 cm⁻¹, 1.2 km/s, 160 ps, 3.5%; branch 2 at q = (0, 1/9, 1/9), ×4, 11 cm⁻¹, 1.5 km/s, 61 ps, 3.3%; branch 2 at q = (1/5, 1/9, 1/9), ×8, 13 cm⁻¹, 1.4 km/s, 29 ps, 2.3%; branch 1 at q = (1/5, 1/9, 0), ×4, 8 cm⁻¹, 1.2 km/s, 63 ps, 2.3%; branch 1 at q = (0, 1/9, 1/9), ×4, 9 cm⁻¹, 1.3 km/s, 55 ps, 2.0%; branch 3 at q = (1/5, 0, 0), ×2, 16 cm⁻¹, 3.0 km/s, 17 ps, 2.0%; branch 2 at q = (0, 1/9, 0), ×2, 7 cm⁻¹, 1.3 km/s, 91 ps, 2.0%. The modes nearest Γ also stand for the longer waves that the mesh misses, so their shares, and those of the lowest frequencies, depend on the mesh. The four-phonon rates are sampled at random, so the lifetime and share of a mode that is scattered mostly that way can be far off.", "It would be 63% higher without four-phonon scattering, the same with one isotope of each element, and the same by relaxation times, which treat every collision as resisting the flow. Tunnelling between modes gives 21% of it, or 0.10 W/(m K), which is left out of the shares of the heat above. Our own correction for the longest sound waves, which phono3py's mesh samples poorly, gives 11% of the conductivity. In grains of 100 nm, whose walls scatter every phonon, it is 0.39 W/(m K), or 81% as much. Of the heat in those grains, tunnelling aside, half is carried below 28 cm⁻¹ and nine tenths below 80, and the lowest three branches carry 44%. With the bulk crystal's tunnelling, the conductivity within such a grain is 0.36 W/(m K) along a, 0.38 along b and 0.43 along c. Tunnelling isn't calculated again for the mean values without four-phonon scattering, with one isotope of each element and in grains, but is held at 0.10 W/(m K).", "By the fitted force constants, the lowest optical mode at Γ is 20 cm⁻¹, moving the atoms mostly along a, with 53% of its kinetic energy on Ag and 32% on Te; and the lowest mode of the waves that double the cell, at q = (1/2, 1/2, 0), is 15 cm⁻¹, with 53% of its kinetic energy on Ag, 31% on Te and 12% on Se. Under 40 cm⁻¹ the fit can be off by tens of cm⁻¹, and can hide a weak instability.", "At 300 K its phonons are strongly damped. Heat then also shifts their frequencies, which is left out, and can change the value by a third or more.", "A separate calculation of its harmonic spectrum, by frozen waves, found no imaginary mode at its own wavevectors."]}, "run_times": {"this_property": ["Drawing of randomly displaced supercells: 1 s on 4 vCPUs (Intel Xeon).", "r²SCAN+rVV10 single point, 62 runs: from 67 s (36 atoms, 24 k-points) to 7.2 min (48 atoms, 18 k-points) on 4 vCPUs, summing to 2.9 h.", "r²SCAN+rVV10 single point, 17 runs: from 4 s (36 atoms, 3×3×3 k-mesh) to 5 s (60 atoms, 36 k-points) on one H100 GPU, summing to 76 s.", "r²SCAN+rVV10 single point, 43 runs: from 18 s (36 atoms, 16 k-points) to 1.9 min (60 atoms, 18 k-points) on 16 vCPUs, summing to 38 min.", "phono3py and FourPhonon, phonon Boltzmann transport with three-phonon scattering and randomly sampled four-phonon processes, after a fit of force constants to given forces (12 atoms, 810 three-phonon q-points): 4.7 min on 16 vCPUs (AMD EPYC).", "Together these used 23 vCPU-hours and 76 s of an H100."]}}